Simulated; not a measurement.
{"formula": "Sn4AsTe2Se", "space_group": "P2/m", "property": "electric field gradients and quadrupole couplings", "method": {"name": "r²SCAN+rVV10", "program": "dft", "known_error": "In our tests on 74 crystals, 83 quadrupole couplings of various elements lay typically 10% from the measured ones, and within 25% four times in five, though small ones can be far off."}, "notes": ["Spin–orbit coupling is left out, which can move the gradients at and beside Sn and Te. In our tests it moved some heavy elements' by next to nothing, and Bi's in Bi₂Se₃ by over half."], "caution": "Some of these results are doubtful; see the notes after them.", "structure": {"cell": {"a": 7.442, "b": 4.258, "c": 7.489, "beta": 109.15}, "sites": [["Sn", "2m", 0.2511, 0, 0.7701], ["Sn", "2n", 0.2348, 0.5, 0.2256], ["As", "1a", 0, 0, 0], ["Te", "1f", 0, 0.5, 0.5], ["Te", "1g", 0.5, 0, 0.5], ["Se", "1e", 0.5, 0.5, 0]], "relaxed_in": "r²SCAN+rVV10", "starting_structure": "a calculated one from the Alexandria database"}, "values": {"sites": null}, "ground_state": {"method": "r²SCAN+rVV10", "program": "dft", "energy_above_hull_meV_per_atom": 41, "magnetic_order": "none"}, "notes_on_the_results": {"notes": ["The gradients are for atoms at rest. Vzz is the tensor's principal value of largest size, in 10²¹ V/m², and η its asymmetry. C_Q is the size of eQVzz/h, for ⁷⁵As, which has spin 3/2 and Q = +311 mb (Stone, IAEA, INDC(NDS)-0833, 2021). A site's number counts its element's sites in the structure's order. None is given as a value, since a gradient at As didn't settle.", "The gradient at As didn't settle, since its Vzz of about +2.05 changes by 0.59 on a coarser mesh of k-points.", "Vzz at other sites: Sn1 −6.44, Sn2 +6.46, Te1 +7.37, Te2 +6.81, Se −3.06.", "At another element's site that isn't called unsure, a coarser mesh of k-points may change the gradient by up to a quarter, or by 0.04 × 10²¹ V/m² where it is small."]}, "run_times": {"this_property": ["r²SCAN+rVV10 single point with electric field gradients, 2 runs (8 atoms): 16 s (864 k-points) and 34 s (1,760 k-points) on 16 vCPUs (AMD EPYC)."]}}